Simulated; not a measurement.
{"formula": "Rb2LiTlTe2", "space_group": "Ibam", "property": "spin–orbit splittings at the band edges", "method": {"name": "r²SCAN with spin–orbit coupling", "program": "dft", "known_error": "In our tests on 11 semiconductors with no atom heavier than tellurium, r²SCAN's split-off energies were typically 5% under the measured ones (in Carrier and Wei, arXiv:cond-mat/0403409), while its gaps are usually too narrow, and its spin splittings have had only one test against measurement (Sakano et al., arXiv:1205.3005)."}, "notes": ["The bands, and so the gap, were made self-consistent with spin–orbit coupling, with no atom moved.", "The crystal has an inversion, which with time reversal keeps every level twofold, so no band's spins are split.", "Coordinates of k are in the reciprocal axes of the conventional cell.", "The remaining notes are on the crystal's structure and ground state.", "The gap in r²SCAN+rVV10 is typically 20 to 30% too narrow, by our tests.", "With spin–orbit coupling a gap in r²SCAN+rVV10 is usually too narrow, so it needn't be nearer the real one than the gap without."], "structure": {"cell": {"a": 7.486, "b": 16.228, "c": 7.209}, "sites": [["Rb", "8j", 0.2329, 0.3325, 0], ["Li", "4a", 0, 0, 0.25], ["Tl", "4b", 0.5, 0, 0.25], ["Te", "8j", 0.2046, 0.1073, 0]], "relaxed_in": "r²SCAN+rVV10", "starting_structure": "a calculated one from the Alexandria database"}, "values": {"r²SCAN_gap_without_the_coupling_eV": 1.55, "r²SCAN_gap_with_the_coupling_eV": 1.39, "valence_top_at": "near k = (0.47, 0.03, 0)", "conduction_bottom_at": "near k = (0.19, 0.97, 0)", "valence_spin_splitting_meV": 0, "valence_spin_splitting_coefficient_α_eV_Å": 0, "conduction_spin_splitting_meV": 0, "conduction_spin_splitting_coefficient_α_eV_Å": 0}, "ground_state": {"method": "r²SCAN+rVV10", "program": "dft", "energy_above_hull_meV_per_atom": 46, "magnetic_order": "none"}, "notes_on_the_results": {"notes": ["Without the coupling, neither edge is a threefold level that lies clear of the other bands, so no split-off energy is given."]}, "run_times": {"this_property": ["r²SCAN single point, 2 runs (12 atoms): 7 s (24 k-points) and 25 s (96 k-points) on 4 vCPUs (Intel Xeon).", "r²SCAN single point with band energies, 3 runs (12 atoms, 24 k-points): from 20 s to 25 s (both of those: bands at 30 k-points) on 4 vCPUs (Intel Xeon), summing to 70 s.", "r²SCAN+SOC single point with band energies (12 atoms, 24 k-points, with a search for the band edges over many further k-points): 18 s on 16 vCPUs (Intel Xeon).", "Together these used 12 vCPU-minutes."]}}